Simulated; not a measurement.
{"what": "The passage of one Au atom through monolayer 1H-MoS₂ with two neighbouring empty S columns.", "series": ["Metals through monolayer 1H-MoS₂ with two neighbouring empty S columns (the metal changes)", "Au through openings in monolayer 1H-MoS₂ (the opening changes)"], "method": "Plane-wave PAW DFT in our DFT code, with a smooth cutoff about 450 eV, Gaussian smearing of 0.01 eV, a dipole correction and a search for lower electronic states at each minimum and top. Structures, and every value that names no other method, are from r²SCAN+rVV10 on Γ alone, at its own lattice constant. The values of HSE06+rVV10, rev-vdW-DF2, RPBE are single points at those structures, and not their own minima or saddles. HSE06's rVV10 has our DFT code's own fitted damping. RPBE has no dispersion. Each value under energies includes the change that r²SCAN+rVV10 gave on a Γ-centred 3×3 k-mesh. The periodic cell is neutral, with one guest, and the sheet free-standing, with no substrate, metal film or field. Energies are static, with no zero-point or thermal terms, and with collinear spin and no spin–orbit coupling.", "search": "The learned potential PET-MAD-S 1.6 proposed the structures: it dropped the atom on up to ten spots of each face (or of one, where they're alike) and put it at 16 random places in the sheet, all within 3.0 Å of the defect's middle, and relaxed 14 ways through, of which 1 had its minima relaxed in DFT. The minima and tops given here were then relaxed in r²SCAN+rVV10, with every atom free and the cell fixed, the tops by a climbing elastic band. The atom was also dropped into the widest channel in r²SCAN+rVV10 itself. The path is the lowest over all those hops, which may be joined through copies by symmetry. Hops that looked far lower than the highest weren't climbed. No path was tried on which the atom stays behind in place of one of the sheet's, so a lower route may exist.", "lab_check": "The barriers are unchecked, as we found no measured one for a metal's passage through a known opening. Against related measurements, mostly on supported sheets or bulk crystals, r²SCAN+rVV10 missed two of our marks. Taking a top under the free atom's energy plus 0.3 eV as passable, it gave 4 of 5 reported outcomes (3 of them inferred with DFT's help), but not the only one that was blocked, Au at bilayer silica. For K on graphene it gave a binding 46% (0.46 eV) stronger, and a height just over 7% lower, than those on graphite, against marks of 25% and 7%. It met our marks on 6 bond lengths in graphene's holes (1.2% off on average; 4 are EXAFS fits of N-doped carbon powders) and on adatoms' sites and magnetism (5 of 6 right, but not Co's site).", "known_errors": "The search can miss a lower path or minimum. A second one, with other random starts and twice the effort, moved 5 of 58 random cases' barriers by over 0.1 eV: one down by 0.4 eV (53%), and four up by 8 to 14%. Another learned potential led DFT to a barrier over 0.1 eV lower in 2 of 27 (by 4 to 5%), and to such a deeper minimum in 1 of 28 (by 7% of its binding). Cells about twice as large moved 10 barriers by 0.05 eV on average (1.5% of their mean, but 45% of the smallest), and their binding energies by up to 7%, though the cases that depend most on the k-mesh weren't among them. In 4 cases VASP, on the same structures, differed by up to 0.02 eV in the barrier (at most 8%) and up to 0.13 eV in the binding energy (29% of that one).", "definitions": "A minimum counts if the guest has pulled none of the sheet's atoms from its place and lies within 3.8 Å of the defect's axis, or else only where no other was found. A landing is the lowest such one that an atom dropped from that side relaxed into, which can lie within the sheet, or at which the proposed paths stopped at over 2.1 Å from the middle on that side, if the way from there has the same top. A barrier is the path's top over that landing, so it leaves out the energy to get away again afterwards. The binding energy is the free atom's and the empty sheet's, less that of the deepest minimum that counts, which needn't lie on the path. A height is over the sheet's middle plane, as that lies about the atom. The solid metal is fcc Au.", "empty_sheet": {"cell": "Mo27S50", "unstrained_lattice_constant_A": 3.172, "faces_are_alike": true, "widest_straight_channel_radius_to_the_nuclei_A": 1.66, "cell_moment_muB": {"r²SCAN+rVV10": 0.0, "HSE06+rVV10": 0.0, "rev-vdW-DF2": 0.0, "RPBE": 0.0}, "highest_filled_and_lowest_empty_level_from_the_upper_vacuum_eV": {"r²SCAN+rVV10": [-6.01, -5.29], "HSE06+rVV10": [-6.29, -5.13]}, "about": "This is the lowest form that was found from starts near the plain cut. One whose atoms have hopped to other sites could be lower.", "largest_move_as_the_opening_relaxed_A": 0.32}, "free_atom_moment_muB": {"r²SCAN+rVV10": 1.0, "HSE06+rVV10": 1.0, "rev-vdW-DF2": 1.0, "RPBE": 1.0}, "outcome": "In r²SCAN+rVV10 the opening holds the atom 2.5 eV more tightly than the perfect sheet does, so getting away costs more than passing.", "energies": {"barrier_from_above_eV": {"r²SCAN+rVV10": 2.31, "HSE06+rVV10": 2.06, "rev-vdW-DF2": 2.35, "RPBE": 2.76}, "binding_energy_eV": {"r²SCAN+rVV10": 3.56, "HSE06+rVV10": 3.63, "rev-vdW-DF2": 3.17, "RPBE": 2.22}, "top_over_the_free_atom_eV": {"r²SCAN+rVV10": -1.25, "HSE06+rVV10": -1.58, "rev-vdW-DF2": -0.82, "RPBE": 0.54}, "deepest_minimum_over_the_solid_metal_eV": {"r²SCAN+rVV10": 0.26}, "top_over_the_solid_metal_eV": {"r²SCAN+rVV10": 2.57}, "deepest_minimum_over_an_adatom_on_the_perfect_sheet_eV": {"r²SCAN+rVV10": -2.52, "HSE06+rVV10": -2.83, "rev-vdW-DF2": -2.27, "RPBE": -1.89}, "top_over_an_adatom_on_the_perfect_sheet_eV": {"r²SCAN+rVV10": -0.21, "HSE06+rVV10": -0.78, "rev-vdW-DF2": 0.08, "RPBE": 0.87}}, "agreement": {"barrier_from_above": "The 4 functionals span 0.70 eV (30% of r²SCAN+rVV10's value), and agree on the sign.", "binding_energy": "The 4 functionals span 1.41 eV (40% of r²SCAN+rVV10's value), and agree on the sign.", "top_over_the_free_atom": "The 4 functionals span 2.12 eV (170% of r²SCAN+rVV10's value), and differ in sign."}, "rates": {"about": "log₁₀ of the passages a second of an atom at the upper landing, by Arrhenius's law with an assumed, and not calculated, attempt frequency of 10¹³ per second. It leaves out getting away on the far side, and the atom's leaving by easier ways.", "at_100_C": {"r²SCAN+rVV10": -18.2, "HSE06+rVV10": -14.8, "rev-vdW-DF2": -18.7, "RPBE": -24.3, "spread_in_decades": 9.5}, "at_400_C": {"r²SCAN+rVV10": -4.3, "HSE06+rVV10": -2.4, "rev-vdW-DF2": -4.6, "RPBE": -7.7, "spread_in_decades": 5.2}}, "landing_from_above": {"height_A": 2.07, "nearest_neighbours_A": {"Mo": [2.7, 2.73, 2.74]}, "guest_hirshfeld_moment_muB": 0.02, "guest_bader_charge_e": -0.22, "largest_move_of_a_sheet_atom_A": 0.25, "cell_moment_muB": {"r²SCAN+rVV10": 1.0, "HSE06+rVV10": 1.0, "rev-vdW-DF2": 1.0, "RPBE": 1.0}, "highest_filled_and_lowest_empty_level_from_the_upper_vacuum_eV": {"r²SCAN+rVV10": [-5.51, -4.99], "HSE06+rVV10": [-5.88, -4.82]}}, "top_of_the_path": {"height_A": -0.0, "nearest_neighbours_A": {"Mo": [2.42, 2.46, 2.5]}, "guest_hirshfeld_moment_muB": 0.08, "guest_bader_charge_e": -0.74, "sheet_bonds_opened": ["Mo–Mo from 2.82 to 4.50 Å", "Mo–Mo from 2.81 to 3.41 Å"], "sheet_bonds_made": ["Mo–S from 3.94 to 2.53 Å", "Mo–S from 3.94 to 2.53 Å"], "largest_move_of_a_sheet_atom_A": 1.42, "cell_moment_muB": {"r²SCAN+rVV10": 1.0, "HSE06+rVV10": 1.0, "rev-vdW-DF2": 1.0, "RPBE": 1.0}, "highest_filled_and_lowest_empty_level_from_the_upper_vacuum_eV": {"r²SCAN+rVV10": [-5.67, -5.24], "HSE06+rVV10": [-5.97, -5.06]}, "energy_of_bending_the_sheet_alone_eV": 3.51}, "path": {"about": "From above to below, in r²SCAN+rVV10, without the finer mesh. Energies count from the landing from above, and the images' include the smearing's entropy.", "steps": [{"minimum_eV": 0.0, "height_A": 2.07, "nearest_neighbours_A": {"Mo": [2.7, 2.73, 2.74]}}, {"hop": "climbed", "top_eV": 2.3, "images_height_A": [2.07, 1.77, 1.35, 0.87, -0.0, -0.82, -1.34, -1.75, -2.07], "images_eV": [0.0, 0.68, 1.59, 1.75, 2.3, 1.79, 1.59, 0.67, 0.0], "images_cell_moment_muB": [1.0, 1.0, 1.0, 1.0, 1.0, 1.0, 1.0, 1.0, 1.0]}, {"minimum_eV": 0.0, "height_A": -2.07, "nearest_neighbours_A": {"Mo": [2.7, 2.73, 2.74]}}], "crosses_this_far_from_the_axis_A": 1.0}, "structures": {"about": "Cartesian positions in Å, from r²SCAN+rVV10, of the guest and of 24 of the sheet's atoms about its way.", "cell": [[14.276, 8.242, 0.0], [-14.276, 8.242, 0.0], [0.0, 0.0, 17.0]], "empty": ["Mo 3.91 -3.18 0.00", "Mo 2.15 -0.56 0.00", "S 3.81 -1.35 1.55", "S 3.81 -1.35 -1.55", "S -3.83 1.38 1.56", "S -3.83 1.38 -1.55", "Mo -0.66 -0.38 0.00", "Mo -2.22 2.19 0.00", "S -2.34 4.01 -1.55", "Mo 0.59 2.14 0.00", "S 2.14 1.23 1.56", "S 2.14 1.23 -1.56", "S 0.73 3.98 1.55", "S 0.73 3.98 -1.55", "Mo 3.86 2.23 0.00", "Mo -2.27 -3.11 0.00", "S -0.71 -4.01 1.56", "S -0.72 -4.01 -1.55", "Mo 0.79 -3.02 0.00", "S 2.30 -4.04 1.55", "S 2.30 -4.03 -1.55", "Mo -3.82 -0.41 0.00", "S -2.11 -1.22 1.58", "S -2.11 -1.22 -1.58"], "landing_from_above": ["Au 0.67 -1.27 2.11", "Mo 3.93 -3.17 0.03", "Mo 2.27 -0.50 0.07", "S 3.91 -1.34 1.58", "S 3.83 -1.35 -1.52", "S -3.87 1.38 1.55", "S -3.85 1.38 -1.56", "Mo -0.85 -0.24 0.09", "Mo -2.24 2.15 0.01", "S -2.33 3.99 -1.54", "Mo 0.65 2.15 0.03", "S 2.26 1.34 1.57", "S 2.19 1.25 -1.53", "S 0.75 3.99 1.55", "S 0.74 3.96 -1.54", "Mo 3.91 2.26 -0.01", "Mo -2.30 -3.12 0.02", "S -0.76 -4.06 1.58", "S -0.72 -4.00 -1.53", "Mo 0.79 -3.08 0.06", "S 2.33 -4.08 1.58", "S 2.32 -4.02 -1.52", "Mo -3.90 -0.43 0.00", "S -2.29 -1.23 1.62", "S -2.16 -1.22 -1.54"], "top_of_the_path": ["Au 0.20 -0.98 0.00", "Mo 3.96 -3.20 0.00", "Mo 2.55 -0.42 0.00", "S 3.98 -1.38 1.59", "S 3.98 -1.38 -1.59", "S -3.68 1.32 1.49", "S -3.68 1.32 -1.49", "Mo -1.89 0.32 0.00", "Mo -2.24 2.69 0.00", "S -2.32 4.29 -1.66", "Mo 0.57 2.28 0.00", "S 2.27 1.37 1.54", "S 2.27 1.37 -1.54", "S 0.74 4.03 1.56", "S 0.74 4.03 -1.56", "Mo 3.94 2.29 0.00", "Mo -2.30 -3.21 0.00", "S -0.74 -4.13 1.58", "S -0.74 -4.13 -1.58", "Mo 0.86 -3.39 0.00", "S 2.42 -4.14 1.59", "S 2.42 -4.14 -1.59", "Mo -4.19 -0.67 0.00", "S -2.46 -1.37 1.58", "S -2.46 -1.37 -1.58"]}, "run_times": ["relaxation with r²SCAN+rVV10 in our DFT code (3 atoms): 6 s on 8 vCPUs (AMD EPYC).", "starting structures, relaxed by the learned potential PET-MAD-S 1.6 (77 atoms): 58 s on 4 vCPUs (AMD EPYC).", "r²SCAN+rVV10 relaxations in our DFT code, with searches for lower electronic states, 21 runs (77 to 78 atoms): 103 to 491 s each on 16 vCPUs (AMD EPYC, Intel Xeon).", "a search for resting places and paths, by the learned potential PET-MAD-S 1.6 (78 atoms): 802 s on 8 vCPUs (AMD EPYC).", "r²SCAN+rVV10 climbing elastic band in our DFT code, with a search for lower electronic states at its top (78 atoms): 1,577 s on 16 vCPUs (AMD EPYC).", "single points in our DFT code, with searches for lower electronic states, by r²SCAN+rVV10, rev-vdW-DF2, RPBE, 4 runs (1 to 78 atoms): 32 to 989 s each on 16 vCPUs (AMD EPYC, Intel Xeon).", "HSE06+rVV10 single point in our DFT code, started from r²SCAN+rVV10's, with searches for lower electronic states, 4 runs (1 to 78 atoms): 14 to 105 s each on one H200.", "single points in our DFT code, with searches for lower electronic states, by r²SCAN+rVV10 (77 atoms): 302 s on 16 vCPUs (AMD EPYC).", "r²SCAN+rVV10 relaxation of the solid metal in our DFT code (1 atoms): 7 s on 8 vCPUs (AMD EPYC)."]}